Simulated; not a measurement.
{"formula": "SrAg5In7", "space_group": "Imm2", "property": "electric field gradients and quadrupole couplings", "method": {"name": "r²SCAN", "program": "dft", "known_error": "In our tests on 74 crystals, 83 quadrupole couplings of various elements lay typically 10% from the measured ones, and within 25% four times in five, though small ones can be far off."}, "notes": ["The gradients are for atoms at rest. Vzz is the tensor's principal value of largest size. A coupling is the size of eQVzz/h, for the isotope's tabulated quadrupole moment Q (Stone, IAEA, INDC(NDS)-0833, 2021). A site's number counts its element's sites in the structure's order.", "Spin–orbit coupling is left out, which can move the gradients at and beside In. In our tests it moved some heavy elements' by next to nothing, and Bi's in Bi₂Se₃ by over half."], "caution": "Some of these results are doubtful; see the notes after them.", "values": {"sites": {"Sr": {"Vzz_1e21_V_per_m2": -0.55, "asymmetry": 0.81, "isotope": "87Sr", "quadrupole_coupling_size_MHz": 4.05, "highest_NQR_line_MHz": 0.638}, "Ag1": {"Vzz_1e21_V_per_m2": -3.43, "asymmetry": 0.8}, "Ag2": {"Vzz_1e21_V_per_m2": -1.42, "asymmetry": 0.86}, "In1": {"Vzz_1e21_V_per_m2": -8.59, "asymmetry": 0.92, "Vzz_axis": "along c (towards a neighbouring In)", "isotope": "115In", "quadrupole_coupling_size_MHz": 160, "highest_NQR_line_MHz": 24.8}, "In2": {"Vzz_1e21_V_per_m2": -7.08, "asymmetry": 0.84, "Vzz_axis": "along c (towards a neighbouring In)", "isotope": "115In", "quadrupole_coupling_size_MHz": 132, "highest_NQR_line_MHz": 20.7}, "In3": {"Vzz_1e21_V_per_m2": 5.4, "asymmetry": 0.36, "Vzz_axis": "along c", "isotope": "115In", "quadrupole_coupling_size_MHz": 101, "highest_NQR_line_MHz": 16.6}, "In4": {"Vzz_1e21_V_per_m2": 7.78, "asymmetry": 0.37, "Vzz_axis": "at 76° to its shortest bond (to Ag)", "isotope": "115In", "quadrupole_coupling_size_MHz": 145, "highest_NQR_line_MHz": 23.9}, "In5": {"Vzz_1e21_V_per_m2": 7.72, "asymmetry": 0.32, "Vzz_axis": "along a", "isotope": "115In", "quadrupole_coupling_size_MHz": 144, "highest_NQR_line_MHz": 23.8}}}, "structure": {"cell": {"a": 5.868, "b": 9.97, "c": 9.882}, "sites": [["Sr", "2a", 0, 0, 0], ["Ag", "2b", 0, 0.5, 0.2777], ["Ag", "8e", 0.2482, 0.2483, 0.7487], ["In", "2a", 0, 0, 0.3505], ["In", "2a", 0, 0, 0.6534], ["In", "2b", 0, 0.5, 0.7282], ["In", "4d", 0, 0.2943, 0.4934], ["In", "4d", 0, 0.3471, 0.0083]], "relaxed_in": "r²SCAN", "starting_structure": "a calculated one from the Alexandria database"}, "ground_state": {"method": "r²SCAN", "program": "dft", "energy_above_hull_meV_per_atom": 10, "magnetic_order": "none"}, "notes_on_the_results": {"notes": ["By Löwdin's projections, In1's p orbital along the axis of Vzz holds 0.77 electrons, and the two across it 0.67 each on average; In4's p orbital along the axis of Vzz holds 0.64 electrons, and the two across it 0.82 each on average; In5's p orbital along the axis of Vzz holds 0.60 electrons, and the two across it 0.78 each on average. These counts move charge from anions to cations, so they compare only between sites with like neighbours, and to about 0.03 electron. In our tests an imbalance of under 0.2 electron followed the gradient poorly.", "At Sr, Ag1 and Ag2, a coarser mesh of k-points may change the gradient by up to a quarter, or by 0.04 × 10²¹ V/m² where it is small.", "Where the asymmetry is near 1, Vzz's sign and axis say little."]}, "run_times": {"this_property": ["r²SCAN single point with electric field gradients, 2 runs (13 atoms): 20 s (320 k-points) and 37 s (768 k-points) on 16 vCPUs (AMD EPYC).", "r²SCAN single point (13 atoms, 320 k-points): 27 s on 16 vCPUs (AMD EPYC).", "Together these used 22 vCPU-minutes."]}}